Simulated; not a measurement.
{"formula": "KGaH4", "space_group": "Pnma", "property": "band gap", "method": {"name": "HSE06, without phonons or spin–orbit coupling, but for the values that name the coupling", "program": "our DFT code"}, "notes": ["HSE06's band edges were sought on its k-mesh, at points where the ground state's bands lie at or near their edges, and where its own levels pointed to a narrower gap. So a place that symmetry doesn't fix is usually taken from those bands, and is only rough.", "Coordinates of k are in the reciprocal axes of the conventional cell."], "values": {"band_gap_eV": 6.24, "gap_type": "indirect", "valence_top_at": "near k = (0, 0.32, 0.37)", "conduction_bottom_at": "near k = (0.33, 0, 0)", "least_direct_gap_eV": 6.35, "least_direct_gap_at": "near k = (0.25, 0, 0)", "band_gap_with_spin_orbit_eV": 6.24}, "structure": {"cell": {"a": 8.944, "b": 5.511, "c": 7.213}, "sites": [["K", "4c", 0.1793, 0.25, 0.1651], ["Ga", "4c", 0.0668, 0.25, 0.6905], ["H", "4c", 0.1998, 0.25, 0.546], ["H", "4c", 0.4078, 0.25, 0.904], ["H", "8d", 0.0835, 0.0175, 0.8198]], "relaxed_in": "r²SCAN", "starting_structure": "a measured one, of the deuterated compound, from the Crystallography Open Database"}, "ground_state": {"method": "r²SCAN", "program": "our DFT code", "energy_above_hull_meV_per_atom": 0, "band_gap_eV": 5.56, "magnetic_order": "none"}, "notes_on_the_results": {"notes": ["Spin–orbit coupling doesn't change the gap in r²SCAN on this structure, and so is taken not to change HSE06's.", "The remaining notes are on the crystal's structure and ground state.", "An estimate puts this formula's other structure higher. It rests on a stored DFT result in ABINIT's r²SCAN, shifted by a fit to the scale of our DFT code's r²SCAN. Only the shift depends on a structure that a learned potential relaxed."], "on_the_method": {"known_error": "In our tests on 19 crystals other than halides to which it gave over 6 eV, HSE06 missed the measured gap, mostly an edge of absorption, by 0.65 eV on average, and was usually too narrow."}}, "run_times": {"this_property": ["Our DFT code, HSE06 single point with band energies (24 atoms, 16 k-points, bands at 5 k-points): 22 s on 16 vCPUs (AMD EPYC).", "Our DFT code, r²SCAN+SOC single point with band energies (24 atoms, 36 k-points, with a search for the band edges over many further k-points): 15 s on 16 vCPUs (AMD EPYC).", "Together these used 9.9 vCPU-minutes.", "Of these, the runs added for a study of the band edges with spin–orbit coupling (methods run: r²SCAN+SOC) used 4.0 vCPU-minutes.", "A calculation may also rest on runs that weren't added for it."]}}